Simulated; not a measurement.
{"formula": "Rb3SnSb3", "space_group": "Cm", "property": "electric field gradients and quadrupole couplings", "method": {"name": "r²SCAN+rVV10", "program": "dft", "known_error": "These runs use's own PAW data, which differ from the ground state's."}, "notes": ["The gradients are for atoms at rest. Vzz is the tensor's principal value of largest size. A coupling is the size of eQVzz/h, for the isotope's tabulated quadrupole moment Q (Stone, IAEA, INDC(NDS)-0833, 2021). A site's number counts its element's sites in the structure's order.", "Spin–orbit coupling is left out, which can move the gradients at and beside Sn and Sb. In our tests it moved some heavy elements' by next to nothing, and Bi's in Bi₂Se₃ by over half."], "caution": "The crystal's structure or ground state is in some doubt; see the notes after the results.", "structure": {"cell": {"a": 18.232, "b": 4.339, "c": 7.199, "beta": 96.71}, "sites": [["Rb", "2a", 0, 0, 0], ["Rb", "2a", 0.2894, 0, 0.7418], ["Rb", "2a", 0.586, 0, 0.4981], ["Sn", "2a", 0.2065, 0, 0.2512], ["Sb", "2a", 0.3666, 0, 0.2415], ["Sb", "2a", 0.6678, 0, -0.0041], ["Sb", "2a", 0.918, 0, 0.4863]], "relaxed_in": "r²SCAN+rVV10", "starting_structure": "a calculated one, made by putting other elements into a structure from the Materials Project or the Crystallography Open Database and relaxing it with the learned potential PET-OMat"}, "values": {"sites": {"Rb1": {"Vzz_1e21_V_per_m2": -2.81, "asymmetry": 0.33, "isotope": "87Rb", "quadrupole_coupling_size_MHz": 9.05, "highest_NQR_line_MHz": 4.61}, "Rb2": {"Vzz_1e21_V_per_m2": -3.37, "asymmetry": 0.59, "isotope": "87Rb", "quadrupole_coupling_size_MHz": 10.9, "highest_NQR_line_MHz": 5.75}, "Rb3": {"Vzz_1e21_V_per_m2": -1.43, "asymmetry": 0.27, "isotope": "87Rb", "quadrupole_coupling_size_MHz": 4.62, "highest_NQR_line_MHz": 2.34}, "Sn": {"Vzz_1e21_V_per_m2": -16.4, "asymmetry": 0.35}, "Sb1": {"Vzz_1e21_V_per_m2": -32.8, "asymmetry": 0.44, "Vzz_axis": "at 81° to its shortest bond (to Sb)", "isotope": "121Sb", "quadrupole_coupling_size_MHz": 430, "highest_NQR_line_MHz": 125}, "Sb2": {"Vzz_1e21_V_per_m2": -24.8, "asymmetry": 0.46, "Vzz_axis": "at 85° to its shortest bond (to Sn)", "isotope": "121Sb", "quadrupole_coupling_size_MHz": 325, "highest_NQR_line_MHz": 94.0}, "Sb3": {"Vzz_1e21_V_per_m2": -51.3, "asymmetry": 0.37, "Vzz_axis": "at 90° to its shortest bond (to Sb)", "isotope": "121Sb", "quadrupole_coupling_size_MHz": 674, "highest_NQR_line_MHz": 197}}}, "ground_state": {"method": "r²SCAN+rVV10", "program": "dft", "energy_above_hull_meV_per_atom": 19, "magnetic_order": "none"}, "notes_on_the_results": {"notes": ["By Löwdin's projections in the DFT code, Sb1's p orbital along the axis of Vzz holds 1.42 electrons, and the two across it 1.01 each on average; Sb2's p orbital along the axis of Vzz holds 1.63 electrons, and the two across it 1.19 each on average; Sb3's p orbital along the axis of Vzz holds 1.75 electrons, and the two across it 1.06 each on average. These counts move charge from anions to cations, so they compare only between sites with like neighbours, and to about 0.03 electron. In our tests such counts followed large changes of a gradient, but not always those of about 10%.", "At Rb1, Rb2, Rb3 and Sn, a coarser mesh of k-points may change the gradient by up to a quarter, or by 0.04 × 10²¹ V/m² where it is small.", "The remaining notes are on the crystal's structure and ground state.", "The ground state's bands, in r²SCAN+rVV10, touch or overlap only slightly, and that functional can close a real gap."]}, "run_times": {"this_property": ["r²SCAN+rVV10 single point with electric field gradients (7 atoms, 1,500 k-points): 71 s on 16 vCPUs (Intel Xeon).", "r²SCAN+rVV10 single point with electric field gradients on a coarser k-mesh as a check (7 atoms, 756 k-points): 76 s on 4 vCPUs (Intel Xeon).", "r²SCAN+rVV10 single point (7 atoms, 144 k-points): 52 s on 4 vCPUs (Intel Xeon).", "Together these used 27 vCPU-minutes."]}}